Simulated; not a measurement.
{"molecule": "ZrCl3(NSi2H6)", "what": "How trichloro(disilylamido)zirconium ionises, takes up an electron and breaks into ions, in the gas", "formula": "H6Cl3NSi2Zr", "ligands": {"NSi2H6": "disilylamido"}, "about": "Each species is calculated as one molecule in vacuum, in its lowest form found. Molecules are chosen to fill series, and some have never been made.", "note": "ZrCl3(NSi2H6) has 1 further Zr–Si contact at a bonding distance (2.94 Å).", "series": ["The ions of MCl3(NSi2H6), in the gas", "The ions of ZrCl3X, in the gas", "Ions by the loss of Cl from MCl3(NSi2H6), in the gas", "Ions by the loss of Cl from ZrCl3X, in the gas", "Ions by the loss of NSi2H6 from MCl3(NSi2H6), in the gas", "Ions by the loss of X from ZrCl3X, in the gas"], "method": {"program": "PySCF 2.15.1, with density fitting. Our own code converges most of its orbitals, by direct minimisation, moves the atoms, and does some of its sums in a faster order.", "structures": "Relaxed in ωB97X-D3(BJ) and def2-TZVP (def2-SVP on C and H past 12 atoms), with core potentials beyond Kr, and with diffuse s and p functions for an anion. Differences of its forces gave the harmonic vibrations. Hirshfeld's charges and spins rest on spherical, spin-restricted Hartree–Fock atoms in their ground configurations, with fractional fillings.", "search": "A neutral's shapes, conformers and spins were searched with the learned potential OrbMol-v2, and then with DFT. Each ion was relaxed in its likely spins, first in def2-SVP, from the neutral's structure, from forms that the potential proposed and, with up to 8 atoms, from stretched and bent ones. It's the lowest form that any start reached, even if its bonds changed. Other isomers weren't searched for, and may lie lower.", "energies": "Differences of single points on those structures, with all electrons and scalar relativity (X2C), in x2c-TZVPPall with diffuse s, p and d functions (on H, x2c-TZVPall with a diffuse s). Each electronic state is the lowest found in ωB97X-D3(BJ), and the other methods start from it. Open shells are unrestricted, and so is a singlet where that was found to lower it. The main method is ωB97M-V, whose VV10 term is added after convergence, and B2GP-PLYP is a double hybrid. Each species has the spin that is lowest in ωB97M-V, unless all three other functionals put another lower. PBE0, and r²SCAN more so, tend to spread a hole or an extra electron too widely, which makes such ions too stable. An anion counts only if it holds its electron, in ωB97M-V and at its own structure, since the energy of one that doesn't depends on the basis.", "CCSD(T)": "On BHandHLYP's determinant of the same state, in x2c-QZVPPall with diffuse s to f functions (on H, x2c-TZVPPall with diffuse s and p). The empty orbitals are cut to the natural ones with fillings over about 10⁻⁴, and MP2 adds the rest. The valence is correlated, with the outer core of groups 1 to 12 and the filled d shell of groups 13 and 14. It isn't extrapolated to a complete basis.", "shared_terms": "Every method's value includes the same spin–orbit shift, from two-component X2C with Boettger's screening, in a split-valence basis, with 30% exact and 70% non-collinear Slater exchange, whose spin part is scaled where a transition metal's spin would otherwise change. In tests that scaling itself lowered a state by up to 0.14 eV (2% of an ionisation energy), and which states had it isn't recorded. The shift can also miss much of a degenerate level's lowering, which matters most in small radicals of heavy metals. Adiabatic values and thresholds are for 0 K, with the same unscaled zero-point energies. Vertical ones have none. An affinity is positive where the anion lies below the neutral.", "neutrals_whose_search_was_refined_in_PBE0-D3(BJ)_in_dft": ["ZrCl3(NSi2H6)", "ZrCl3", "NSi2H6"]}, "checks_against_measurements": ["On 24 measured vertical ionisation energies of transition metals' compounds (d⁰ and d¹⁰ halides and oxides, metallocenes and two carbonyls), ωB97M-V is off by a mean of 0.22 eV (2.3%), which passes the limit of 5% that was set beforehand, as do its trends. It had no case like this one, so this counts as unchecked.", "On 23 measured adiabatic ionisation energies of transition metals' compounds (small oxides, carbonyls, Cp compounds and three monofluorides), ωB97M-V is off by a mean of 0.22 eV (2.9%), which passes the limit of 5% that was set beforehand, as do its trends. It had no case like this one, so this counts as unchecked.", "On 36 measured adiabatic electron affinities of transition metals' compounds (mostly oxides and carbonyls, with only two halides), ωB97M-V is off by a mean of 0.20 eV (9.8%), which passes the limit of 12% that was set beforehand, as do its trends. It had no case like this one, so this counts as unchecked.", "On 14 measured vertical detachment energies (two thirds of them of metal halides' closed-shell anions), ωB97M-V is off by a mean of 0.13 eV (2.7%), but that is too few to judge. It gave no value for 1 more. Its mean signed error is -2.0%, and its largest is 0.22 eV. Its differences between related molecules are 17% off, and 5 of the 5 that are clearly not zero have the right sign. The other methods' mean errors are PBE0-D3(BJ) 11.1% on 14, r²SCAN-D4 15.0% on 14, B2GP-PLYP-D3(BJ) 5.4% on 14, CCSD(T) 1.2% on 14.", "On 16 measured thresholds of dissociative ionisation (of halomethanes, three hydrides and three carbonyls), ωB97M-V is off by a mean of 0.25 eV (2.1%), which passes the limit of 3% that was set beforehand, as do its trends. It had no case like this one, so this counts as unchecked.", "Vertical affinities and the other thresholds have no check of their own."], "check_of_the_search": "120 of these molecules, of up to 25 atoms, were drawn at random and calculated again from other starts, with twice the search. Of 63 main-group ones, 59 kept their ionisation energies and adiabatic affinity within 0.05 eV (about 0.5% of an ionisation energy), and in 1 a value changed by over 0.2 eV or only one search found the ion. Of 57 with a transition metal, 54 kept their ionisation energies and adiabatic affinity within 0.05 eV (about 0.5% of an ionisation energy), and in none a value changed by over 0.2 eV or only one search found the ion.", "check_in_a_second_code": "Psi4 1.11 repeated ωB97M-V's single points for 56 small molecules drawn at random, from its own first guess and with no search for the electronic state. Of 99 adiabatic ionisation energies and affinities, 88 agree within 0.02 eV (about 0.2% of an ionisation energy, or 1% of an affinity), and 9 differ by over 0.1 eV. In 8 of those Psi4's total energies are the higher, as they would be if it stopped in a higher state. The median difference is 0.3 meV. ", "doubts": ["Some of these results are doubtful; see the notes after them."], "ionisation": {"vertical_ionisation_energy": {"eV": {"ωB97M-V": 10.3, "PBE0-D3(BJ)": 9.99, "r²SCAN-D4": 9.78, "B2GP-PLYP-D3(BJ)": 10.33, "CCSD(T)": 10.43}, "agreement": "They agree on its sign, and span 0.65 eV (6% of ωB97M-V's).", "of_which_eV": {"spin–orbit": 0.0}}, "adiabatic_ionisation_energy": {"eV": {"ωB97M-V": 9.51, "PBE0-D3(BJ)": 9.34, "r²SCAN-D4": 9.24, "B2GP-PLYP-D3(BJ)": 9.57, "CCSD(T)": 9.63}, "agreement": "They agree on its sign, and span 0.39 eV (4% of ωB97M-V's).", "of_which_eV": {"zero-point": -0.06, "spin–orbit": 0.0}}, "the_ion's_relaxation_from_the_neutral's_structure_in_ωB97M-V_eV": -0.73, "the_orbital_that_is_emptied_in_ωB97M-V": {"percent_on": {"N 2p": 60, "H 1s": 24, "Cl 3p": 8, "Zr 4d": 4}, "rms_radius_Å": 2.0, "without_that_electron_it_is_a": "doublet"}}, "attachment": {"vertical_electron_affinity": {"eV": {"ωB97M-V": 0.75, "PBE0-D3(BJ)": 0.73, "r²SCAN-D4": 0.62, "B2GP-PLYP-D3(BJ)": 0.57, "CCSD(T)": 0.63}, "agreement": "They agree on its sign, and span 0.18 eV (24% of ωB97M-V's).", "of_which_eV": {"spin–orbit": 0.0}}, "adiabatic_electron_affinity": {"eV": {"ωB97M-V": 1.45, "PBE0-D3(BJ)": 1.37, "r²SCAN-D4": 1.36, "B2GP-PLYP-D3(BJ)": 1.26, "CCSD(T)": 1.34}, "agreement": "They agree on its sign, and span 0.19 eV (13% of ωB97M-V's).", "of_which_eV": {"zero-point": 0.05, "spin–orbit": 0.0}}, "anion's_vertical_detachment_energy": {"eV": {"ωB97M-V": 2.13, "PBE0-D3(BJ)": 2.05, "r²SCAN-D4": 1.96, "B2GP-PLYP-D3(BJ)": 1.94, "CCSD(T)": 2.0}, "agreement": "They agree on its sign, and span 0.19 eV (9% of ωB97M-V's).", "of_which_eV": {"spin–orbit": 0.0}}, "the_ion's_relaxation_from_the_neutral's_structure_in_ωB97M-V_eV": -0.65, "the_extra_electron's_orbital_in_the_relaxed_anion_in_ωB97M-V": {"percent_on": {"Zr 4d": 71, "Cl 3p": 10, "Zr 5s": 7, "beyond the free atoms' filled and partly filled shells": 7}, "rms_radius_Å": 1.7, "without_that_electron_it_is_a": "singlet"}}, "breaking": {"a_threshold_is": "The least energy that an electron has to bring, for two parts at rest in their lowest forms. An ion can appear later than that, since no barrier or rate of breaking is calculated, and attachment happens only at the molecule's resonances, which aren't calculated either. A negative threshold means that the step gives out energy. To break a bond into neutrals or an ion pair, an electron usually has to excite the molecule first, which can take several eV more than the energy given. Only the breaks that are listed were calculated, and another, such as one within a ligand or the loss of H2 or HX, may need less.", "breaks": [{"parts": [{"species": "ZrCl2(NSi2H6)", "name": "dichloro(disilylamido)zirconium", "spins": {"ZrCl2(NSi2H6)": "doublet", "ZrCl2(NSi2H6)⁺": "singlet", "ZrCl2(NSi2H6)⁻": "singlet"}, "in_ωB97M-V_eV": {"adiabatic ionisation energy, to ZrCl2(NSi2H6)⁺ (rearranged)": 6.43, "adiabatic electron affinity, to ZrCl2(NSi2H6)⁻ (rearranged)": 1.35}, "notes": ["ZrCl2(NSi2H6) has 1 further Zr–Si contact at a bonding distance (2.87 Å) and 1 further Zr–H contact at a bonding distance (2.32 Å).", "ZrCl2(NSi2H6)⁺ has 1 new Zr–Si contact at a bonding distance (2.82 Å) and 1 new Zr–H contact at a bonding distance (2.09 Å).", "In the search's def2-SVP, the lowest form with the neutral's bonds is a triplet 3.2 eV higher, which may not be a minimum.", "ZrCl2(NSi2H6)⁻ has 1 stretched or broken Zr–H bond (3.67 Å).", "In the search's def2-SVP, the lowest form with the neutral's bonds is a triplet 0.2 eV higher, which may not be a minimum."]}, {"species": "Cl", "name": "chlorine atom", "spins": {"Cl": "doublet", "Cl⁺": "triplet", "Cl⁻": "singlet"}, "in_ωB97M-V_eV": {"adiabatic ionisation energy": 12.99, "adiabatic electron affinity": 3.59}}], "thresholds": [{"bond dissociation energy at 0 K": "ZrCl3(NSi2H6) → ZrCl2(NSi2H6) + Cl", "eV": {"ωB97M-V": 4.97, "PBE0-D3(BJ)": 4.95, "r²SCAN-D4": 5.02, "B2GP-PLYP-D3(BJ)": 5.06, "CCSD(T)": 5.0}, "agreement": "They agree on its sign, and span 0.11 eV (2% of ωB97M-V's).", "of_which_eV": {"zero-point": -0.05, "spin–orbit": -0.04}}, {"dissociative ionisation": "e⁻ + ZrCl3(NSi2H6) → ZrCl2(NSi2H6)⁺ (rearranged) + Cl + 2 e⁻", "eV": {"ωB97M-V": 11.4, "PBE0-D3(BJ)": 11.34, "r²SCAN-D4": 11.43, "B2GP-PLYP-D3(BJ)": 11.39, "CCSD(T)": 11.42}, "agreement": "They agree on its sign, and span 0.09 eV (1% of ωB97M-V's).", "of_which_eV": {"zero-point": -0.01, "spin–orbit": -0.04}, "dissociation_energy_of_ZrCl3(NSi2H6)⁺_into_these_in_ωB97M-V_eV": 1.89}, {"dissociative ionisation": "e⁻ + ZrCl3(NSi2H6) → ZrCl2(NSi2H6) + Cl⁺ + 2 e⁻", "eV": {"ωB97M-V": 17.96, "PBE0-D3(BJ)": 17.93, "r²SCAN-D4": 18.05, "B2GP-PLYP-D3(BJ)": 17.95, "CCSD(T)": 17.9}, "agreement": "They agree on its sign, and span 0.15 eV (1% of ωB97M-V's).", "of_which_eV": {"zero-point": -0.05, "spin–orbit": -0.01}, "dissociation_energy_of_ZrCl3(NSi2H6)⁺_into_these_in_ωB97M-V_eV": 8.45}, {"dissociative attachment": "e⁻ + ZrCl3(NSi2H6) → ZrCl2(NSi2H6)⁻ (rearranged) + Cl", "eV": {"ωB97M-V": 3.62, "PBE0-D3(BJ)": 3.72, "r²SCAN-D4": 3.81, "B2GP-PLYP-D3(BJ)": 3.76, "CCSD(T)": 3.56}, "agreement": "They agree on its sign, and span 0.25 eV (7% of ωB97M-V's).", "of_which_eV": {"zero-point": -0.09, "spin–orbit": -0.04}, "dissociation_energy_of_ZrCl3(NSi2H6)⁻_into_these_in_ωB97M-V_eV": 5.07}, {"dissociative attachment": "e⁻ + ZrCl3(NSi2H6) → ZrCl2(NSi2H6) + Cl⁻", "eV": {"ωB97M-V": 1.39, "PBE0-D3(BJ)": 1.43, "r²SCAN-D4": 1.45, "B2GP-PLYP-D3(BJ)": 1.55, "CCSD(T)": 1.48}, "agreement": "They agree on its sign, and span 0.16 eV (12% of ωB97M-V's).", "of_which_eV": {"zero-point": -0.05, "spin–orbit": 0.0}, "dissociation_energy_of_ZrCl3(NSi2H6)⁻_into_these_in_ωB97M-V_eV": 2.84}, {"ion pair": "e⁻ + ZrCl3(NSi2H6) → ZrCl2(NSi2H6)⁺ (rearranged) + Cl⁻ + e⁻", "eV": {"ωB97M-V": 7.82, "PBE0-D3(BJ)": 7.82, "r²SCAN-D4": 7.86, "B2GP-PLYP-D3(BJ)": 7.88, "CCSD(T)": 7.9}, "agreement": "They agree on its sign, and span 0.08 eV (1% of ωB97M-V's).", "of_which_eV": {"zero-point": -0.01, "spin–orbit": 0.0}}]}, {"parts": [{"species": "ZrCl3", "name": "zirconium trichloride", "spins": {"ZrCl3": "doublet", "ZrCl3⁺": "singlet", "ZrCl3⁻": "singlet"}, "in_ωB97M-V_eV": {"adiabatic ionisation energy": 7.89, "adiabatic electron affinity": 1.42}}, {"species": "NSi2H6", "name": "disilylaminyl radical", "spins": {"NSi2H6": "doublet", "NSi2H6⁺": "singlet", "NSi2H6⁻": "singlet"}, "in_ωB97M-V_eV": {"adiabatic ionisation energy, to NSi2H6⁺ (rearranged)": 5.74, "adiabatic electron affinity": 2.97}, "notes": ["NSi2H6⁺ has 1 stretched or broken Si–H bond (2.29 Å) and 1 new N–H contact at a bonding distance (1.02 Å).", "In the search's def2-SVP, the lowest form with the neutral's bonds is a triplet 3.4 eV higher, which may not be a minimum."]}], "thresholds": [{"bond dissociation energy at 0 K": "ZrCl3(NSi2H6) → ZrCl3 + NSi2H6", "eV": {"ωB97M-V": 4.59, "PBE0-D3(BJ)": 4.54, "r²SCAN-D4": 4.44, "B2GP-PLYP-D3(BJ)": 4.87, "CCSD(T)": 4.76}, "agreement": "They agree on its sign, and span 0.43 eV (9% of ωB97M-V's).", "of_which_eV": {"zero-point": -0.12, "spin–orbit": 0.0}}, {"dissociative ionisation": "e⁻ + ZrCl3(NSi2H6) → ZrCl3⁺ + NSi2H6 + 2 e⁻", "eV": {"ωB97M-V": 12.48, "PBE0-D3(BJ)": 12.35, "r²SCAN-D4": 12.21, "B2GP-PLYP-D3(BJ)": 12.7, "CCSD(T)": 12.64}, "agreement": "They agree on its sign, and span 0.49 eV (4% of ωB97M-V's).", "of_which_eV": {"zero-point": -0.1, "spin–orbit": 0.0}, "dissociation_energy_of_ZrCl3(NSi2H6)⁺_into_these_in_ωB97M-V_eV": 2.97}, {"dissociative ionisation": "e⁻ + ZrCl3(NSi2H6) → ZrCl3 + NSi2H6⁺ (rearranged) + 2 e⁻", "eV": {"ωB97M-V": 10.33, "PBE0-D3(BJ)": 10.4, "r²SCAN-D4": 10.46, "B2GP-PLYP-D3(BJ)": 10.56, "CCSD(T)": 10.51}, "agreement": "They agree on its sign, and span 0.23 eV (2% of ωB97M-V's).", "of_which_eV": {"zero-point": 0.03, "spin–orbit": 0.0}, "dissociation_energy_of_ZrCl3(NSi2H6)⁺_into_these_in_ωB97M-V_eV": 0.82}, {"dissociative attachment": "e⁻ + ZrCl3(NSi2H6) → ZrCl3⁻ + NSi2H6", "eV": {"ωB97M-V": 3.17, "PBE0-D3(BJ)": 3.25, "r²SCAN-D4": 3.15, "B2GP-PLYP-D3(BJ)": 3.57, "CCSD(T)": 3.31}, "agreement": "They agree on its sign, and span 0.42 eV (13% of ωB97M-V's).", "of_which_eV": {"zero-point": -0.14, "spin–orbit": 0.0}, "dissociation_energy_of_ZrCl3(NSi2H6)⁻_into_these_in_ωB97M-V_eV": 4.63}, {"dissociative attachment": "e⁻ + ZrCl3(NSi2H6) → ZrCl3 + NSi2H6⁻", "eV": {"ωB97M-V": 1.62, "PBE0-D3(BJ)": 1.68, "r²SCAN-D4": 1.59, "B2GP-PLYP-D3(BJ)": 1.93, "CCSD(T)": 1.72}, "agreement": "They agree on its sign, and span 0.34 eV (21% of ωB97M-V's).", "of_which_eV": {"zero-point": -0.14, "spin–orbit": 0.0}, "dissociation_energy_of_ZrCl3(NSi2H6)⁻_into_these_in_ωB97M-V_eV": 3.07}, {"ion pair": "e⁻ + ZrCl3(NSi2H6) → ZrCl3⁻ + NSi2H6⁺ (rearranged) + e⁻", "eV": {"ωB97M-V": 8.91, "PBE0-D3(BJ)": 9.11, "r²SCAN-D4": 9.17, "B2GP-PLYP-D3(BJ)": 9.26, "CCSD(T)": 9.06}, "agreement": "They agree on its sign, and span 0.35 eV (4% of ωB97M-V's).", "of_which_eV": {"zero-point": 0.01, "spin–orbit": 0.0}}]}], "notes": ["In ωB97M-V the lowest dissociative ionisation here is e⁻ + ZrCl3(NSi2H6) → ZrCl3 + NSi2H6⁺ (rearranged) + 2 e⁻, at 10.33 eV. It's the lowest in the other methods too.", "Of the thresholds given, the lowest whose ion keeps its own bonds is e⁻ + ZrCl3(NSi2H6) → ZrCl3⁺ + NSi2H6 + 2 e⁻, at 12.48 eV.", "In ωB97M-V the lowest dissociative attachment here is e⁻ + ZrCl3(NSi2H6) → ZrCl2(NSi2H6) + Cl⁻, at 1.39 eV. It's the lowest in the other methods too."]}, "structures": [{"species": "ZrCl3(NSi2H6)", "spin": "singlet", "in_ωB97X-D3(BJ)": {"parts": [{"part": "Zr", "count": 1, "Hirshfeld_charge_e": 0.64}, {"part": "Cl", "count": 2, "distances_Å": {"Zr–Cl": 2.343}, "Hirshfeld_charge_e": -0.19}, {"part": "Cl", "count": 1, "distances_Å": {"Zr–Cl": 2.329}, "Hirshfeld_charge_e": -0.16}, {"part": "NSi2H6", "count": 1, "distances_Å": {"Zr–N": 2.001}, "Hirshfeld_charge_e": -0.09}], "angles_degrees": {"Cl–Zr–Cl": [108, 109, 115], "Cl–Zr–N": [101, 111, 112]}, "zero_point_energy_eV": 1.679, "atoms_Å": "Zr 0.000 0.000 0.000; Cl -1.162 -1.748 1.040; Cl -1.523 1.284 -1.207; Cl 1.181 1.409 1.451; Si 2.342 -1.642 -0.673; N 1.173 -0.667 -1.478; Si 1.109 -0.347 -3.185; H 1.878 -1.500 0.753; H 3.725 -1.123 -0.776; H 2.288 -3.074 -1.049; H 1.235 1.108 -3.438; H -0.167 -0.843 -3.753; H 2.246 -1.059 -3.829"}}, {"species": "ZrCl3(NSi2H6)⁺", "spin": "doublet", "⟨S²⟩_in_ωB97M-V": 0.76, "starts_relaxed": {"by the learned potential": 20, "by DFT": 2}, "in_ωB97X-D3(BJ)": {"parts": [{"part": "Zr", "count": 1, "Hirshfeld_charge_e": 0.74, "Hirshfeld_spin": 0.03}, {"part": "Cl", "count": 3, "distances_Å": {"Zr–Cl": 2.289}, "Hirshfeld_charge_e": -0.08, "Hirshfeld_spin": 0.02}, {"part": "NSi2H6", "count": 1, "distances_Å": {"Zr–N": 2.168}, "Hirshfeld_charge_e": 0.51, "Hirshfeld_spin": 0.93}], "angles_degrees": {"Cl–Zr–Cl": [115, 116], "Cl–Zr–N": [102, 103]}, "zero_point_energy_eV": 1.62, "atoms_Å": "Zr 0.000 0.000 0.000; Cl -0.340 -1.116 -1.969; Cl 0.360 2.251 -0.213; Cl -1.347 -0.607 1.749; Si 3.367 0.304 0.901; N 1.930 -0.751 0.641; Si 2.044 -2.527 0.920; H 3.570 0.933 -0.424; H 4.481 -0.559 1.337; H 2.903 1.262 1.929; H 2.443 -2.639 2.341; H 0.709 -3.082 0.626; H 3.097 -2.963 -0.025"}}, {"species": "ZrCl3(NSi2H6)⁻", "spin": "doublet", "⟨S²⟩_in_ωB97M-V": 0.75, "starts_relaxed": {"by the learned potential": 20, "by DFT": 3}, "in_ωB97X-D3(BJ)": {"parts": [{"part": "Zr", "count": 1, "Hirshfeld_charge_e": 0.41, "Hirshfeld_spin": 0.79}, {"part": "Cl", "count": 2, "distances_Å": {"Zr–Cl": 2.436}, "Hirshfeld_charge_e": -0.33, "Hirshfeld_spin": 0.04}, {"part": "Cl", "count": 1, "distances_Å": {"Zr–Cl": 2.435}, "Hirshfeld_charge_e": -0.31, "Hirshfeld_spin": 0.04}, {"part": "NSi2H6", "count": 1, "distances_Å": {"Zr–N": 2.106}, "Hirshfeld_charge_e": -0.44, "Hirshfeld_spin": 0.09}], "angles_degrees": {"Cl–Zr–Cl": [102, 104, 129], "Cl–Zr–N": [94, 101, 130]}, "zero_point_energy_eV": 1.628, "atoms_Å": "Zr 0.000 0.000 0.000; Cl -1.257 -1.992 0.621; Cl -0.685 1.900 -1.359; Cl 0.526 1.058 2.125; Si 2.587 -1.586 -0.725; N 1.286 -0.792 -1.468; Si 0.989 -0.669 -3.140; H 2.264 -1.787 0.721; H 3.879 -0.833 -0.781; H 2.868 -2.933 -1.315; H 1.543 0.576 -3.748; H -0.464 -0.714 -3.459; H 1.633 -1.810 -3.871"}}], "notes_on_the_results": {"doubts": ["The methods disagree on the spin of ZrCl3⁻: the triplet is lower in PBE0-D3(BJ), by up to 0.02 eV. The relaxed ZrCl3⁻ is taken as the singlet in every method.", "In the reference determinant of B2GP-PLYP-D3(BJ), ZrCl3⁻ is a mixture of spins (⟨S²⟩ is 0.62, against 0.00 for a pure singlet), which makes B2GP-PLYP-D3(BJ) less sure."]}, "run_times": ["ωB97X-D3(BJ) relaxations of a neutral species, with its vibrations, and its single points in four functionals and with spin–orbit coupling, and its ions at that structure, its Hartree–Fock orbitals and its dipole in small fields, in PySCF, 2 runs (12 to 13 atoms): 1,313 to 1,945 s each on 8 vCPUs (AMD EPYC).", "CCSD(T) in a quadruple-zeta basis, in PySCF, 6 runs (13 atoms): 523 to 12,906 s each on 32 vCPUs (AMD EPYC).", "search over the ions' shapes, conformers and spins, with the learned potential OrbMol-v2, 4 runs (4 to 13 atoms): 20 to 82 s each on 4 vCPUs (AMD EPYC, Intel Xeon).", "ωB97X-D3(BJ) relaxations of a cation, with its vibrations, and its single points in four functionals and with spin–orbit coupling, in PySCF, 2 runs (12 to 13 atoms): 1,243 to 1,513 s each on 8 vCPUs (AMD EPYC).", "ωB97X-D3(BJ) relaxations of an anion, with its vibrations, and its single points in four functionals and with spin–orbit coupling, in PySCF, 2 runs (12 to 13 atoms): 1,793 to 2,839 s each on 8 vCPUs (AMD EPYC).", "search over shapes, conformers and spins, with the learned potential OrbMol-v2 (12 atoms): 26 s on 4 vCPUs (AMD EPYC).", "CCSD(T) in a quadruple-zeta basis, in PySCF, 12 runs (4 to 12 atoms): 79 to 6,426 s each on 16 vCPUs (AMD EPYC, Intel Xeon).", "ωB97X-D3(BJ) relaxations of a neutral species, with its vibrations, and its single points in four functionals and with spin–orbit coupling, and its ions at that structure, its Hartree–Fock orbitals and its dipole in small fields, in PySCF, 3 runs (1 to 9 atoms): 20 to 539 s each on 4 vCPUs (AMD EPYC).", "CCSD(T) in a quadruple-zeta basis, in PySCF, 6 runs (1 to 9 atoms): 6 to 269 s each on 4 vCPUs (AMD EPYC).", "ωB97X-D3(BJ) relaxations of a cation, with its vibrations, and its single points in four functionals and with spin–orbit coupling, in PySCF, 3 runs (1 to 9 atoms): 14 to 255 s each on 4 vCPUs (AMD EPYC).", "ωB97X-D3(BJ) relaxations of an anion, with its vibrations, and its single points in four functionals and with spin–orbit coupling, in PySCF, 3 runs (1 to 9 atoms): 13 to 1,141 s each on 4 vCPUs (AMD EPYC)."]}